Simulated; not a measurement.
{"property": "migration barrier of a dopant or an impurity", "host": "Sc2O3", "host_structure": "bixbyite", "guest": "Ru", "defect": "interstitial Ru", "charge": 1, "unpaired_electrons": 1, "choice_of_charge": "A rough first look in r²SCAN tried the charges +4, +3, +2 and +1. This one was taken as the lowest of those over part of the gap. It needn't be the stable one at a given Fermi level.", "definition": "The highest point of the lowest path that was found on which the guest can travel without end in at least one direction, counted from the defect's lowest form (a form is a relaxed local minimum), at a fixed charge and spin. As for diffusion in equilibrium, the path needn't pass through that form, though a guest that starts there has to get out of it first. The guest may take a host atom's site while that atom stays beside it (within 3.3 Å for the lowest form, unless the path has a lower one, and about 4.7 Å on the way, or 0.3 Å more in the larger cell). It leaves out the energy to form the defect, and any trapping at others.", "method": "Plane-wave PAW DFT in our DFT code, on the host's r²SCAN lattice, with the supercell fixed and all atoms free. Forms were relaxed from many starts and joined by climbing-image elastic bands, in r²SCAN at 420 eV, in 80 sites with one mean-value k-point. The search then went on from its low forms and hops in 320 sites with the Γ point. In all it took 141 relaxations and 117 bands in r²SCAN. r²SCAN's barrier is from single points on the deciding structures, at 520 eV with one mean-value k-point. HSE06's adds to each of those the change from r²SCAN to HSE06 in the 80-site cell, where both relaxed the forms and the bands. HSE06 had no search of its own. The number of unpaired electrons was held, and a path on which it changes could be lower. A charged cell has a uniform background, and no correction, which would nearly cancel in a barrier. There is no zero-point, thermal, spin–orbit or added dispersion term.", "known_errors": "Against measured barriers of interstitials, r²SCAN missed 13 in covalent semiconductors, mostly silicon, by 0.11 eV on average (at worst 0.75 too low); 5 of H, Li and He in TiO₂, SnO₂ and In₂O₃ by 0.42 eV on average (at worst 1.15 too low); and 10 loosely measured ones, most in nitrides, by 0.43 eV on average (at worst 1.15 too low). HSE06 did about as well. None was of a halogen or in HfO₂, ZrO₂ or Al₂O₃, and a measured barrier can include trapping or be along a harder direction. The search can miss a lower form or path. A second one, with other random starts and twice the effort, moved 3 of 97 barriers by over 0.1 eV. VASP, on the same structures, came within 0.02 eV of 18 r²SCAN barriers of closed-shell defects in hosts with a gap, on average, and 0.11 at worst.", "migration_barrier_eV": {"r2SCAN": 1.97, "HSE06": 2.03}, "r2SCAN_barrier_is_for_travel": "in all three dimensions", "directions": {"about": "These are r²SCAN's as relaxed, and those by extent count from form A. Directions and planes are in the conventional cell, and stand for their equivalents, which together may span more dimensions than one path does. All but the lowest had a lighter search, and so are upper bounds.", "r2SCAN_barriers_by_extent_of_travel_eV": {"in all three dimensions": 1.97}}, "path": {"about": "Structures and energies here are r²SCAN's as relaxed, before the final single points, and energies count from form A. A letter stands for all of a form's copies by symmetry, and a hop may be taken either way. Up to five of the lowest forms are listed, with those on the path. Other atoms than those named may lie well off their sites.", "forms": {"A": {"r2SCAN_energy_eV": 0.0, "is": "Ru between the sites. Nearest to the guest are 4 O at 2.13 Å, 2 O at 2.33 Å and at least 6 Sc at 2.62 to 2.64 Å."}, "B": {"r2SCAN_energy_eV": 0.16, "is": "Ru between the sites. Nearest to the guest are 6 O at 2.12 to 2.43 Å and 4 Sc at 2.47 to 2.57 Å."}, "C": {"r2SCAN_energy_eV": 1.27, "is": "Ru between the sites. Nearest to the guest are 4 O at 1.93 to 2.15 Å."}, "D": {"r2SCAN_energy_eV": 1.32, "is": "Ru between the sites. Nearest to the guest are 4 O at 1.95 to 2.16 Å."}, "E": {"r2SCAN_energy_eV": 1.48, "is": "Ru between the sites. Nearest to the guest are 6 O at 1.99 to 2.43 Å and 1 Sc at 2.47 Å."}}, "hops": [{"hop": 1, "between": ["D", "B"], "largest_moves": "Ru by 1.7 Å", "r2SCAN_energies_along_it_eV": [1.32, 1.47, 1.97, 1.23, 0.56, 0.16], "is_the_highest": true, "its_moments_or_occupations_change_on_the_way": true}, {"hop": 2, "between": ["D", "D"], "largest_moves": "Ru by 0.9 Å", "r2SCAN_energies_along_it_eV": [1.32, 1.39, 1.49, 1.49, 1.32]}], "a_sequence_of_hops_that_repeats": [1, 2, 1], "at_the_highest_saddle": "Nearest to the guest are 4 O at 2.03 to 2.27 Å, 1 O at 2.47 Å and 1 Sc at 2.52 Å.", "r2SCAN_top_of_the_lowest_path_found_that_passes_through_A_as_relaxed_eV": 2.52}, "r2SCAN_as_relaxed_by_sites_in_the_supercell_eV": {"80": 2.06, "320": 1.97, "80, for the larger cell's form and saddle": 2.05}, "structures": {"about": "The cells are the host's r²SCAN ones. The atoms are those within 4.5 Å of the guest, in Å from it, as r²SCAN relaxed them. The saddle needn't lie beside the lowest form.", "space_group": "Ia-3 (206)", "conventional_cell_ang": [[9.835, 0.0, 0.0], [0.0, 9.835, 0.0], [0.0, 0.0, 9.835]], "supercell_ang": [[-9.835, 9.835, 9.835], [9.835, -9.835, 9.835], [9.835, 9.835, -9.835]], "lowest_form": ["Ru 0.00 0.00 0.00", "O -1.06 1.44 -1.15", "O 1.05 -1.44 1.15", "O 1.12 -1.06 -1.47", "O -1.12 1.06 1.47", "O 1.61 1.21 1.16", "O -1.61 -1.21 -1.16", "Sc 0.05 2.59 0.38", "Sc 2.60 -0.32 0.03", "Sc -0.05 -2.59 -0.38", "Sc -2.60 0.32 -0.03", "Sc 0.39 0.02 2.61", "Sc -0.39 -0.02 -2.61", "O 1.16 1.06 -3.42", "O -1.16 -1.06 3.42", "O 1.07 3.42 -1.17", "O -1.07 -3.42 1.17", "O 3.42 1.18 -1.07", "O -3.42 -1.18 1.07", "O -1.52 3.77 1.08", "O 1.52 -3.77 -1.08", "O 3.78 -1.08 1.55", "O -3.78 1.08 -1.55", "O 1.09 1.55 3.81", "O -1.10 -1.55 -3.81", "Sc 2.46 2.46 -2.46", "Sc -2.46 -2.46 2.46", "Sc 2.46 -2.46 -2.46", "Sc -2.46 2.46 2.46", "Sc 2.46 -2.46 2.47", "Sc -2.47 2.46 -2.47", "O 3.86 -1.51 -1.17", "O -3.86 1.51 1.17", "Sc 2.49 2.49 2.50", "Sc -2.49 -2.49 -2.50", "O -1.54 1.17 -3.88", "O 1.53 -1.17 3.89", "O 1.19 3.90 1.53", "O -1.19 -3.90 -1.53"], "highest_saddle": ["Ru 0.00 0.00 0.00", "O 0.30 1.72 1.03", "O -0.01 -1.27 -1.67", "O -2.07 -0.59 0.55", "O 2.12 -0.40 0.72", "O -0.43 1.65 -1.78", "Sc -2.14 0.89 -0.99", "Sc 1.55 -2.09 -0.59", "Sc 1.17 0.52 2.44", "Sc 1.13 0.38 -2.65", "O 0.01 -3.10 0.41", "Sc 0.83 2.98 -0.52", "O -0.40 -0.79 3.03", "Sc -1.24 -2.29 1.88", "O 2.29 1.87 -1.50", "O 2.68 -0.83 -1.94", "O -2.69 2.08 0.53", "Sc -1.28 2.64 2.00", "O -2.87 -0.62 -2.05", "Sc 3.59 0.49 -0.55", "Sc -1.35 -1.72 -3.10", "Sc -3.41 -2.01 -0.60", "O -0.02 1.87 3.60", "Sc -3.78 0.56 1.61", "O 2.69 -3.16 0.85", "O 0.06 -0.47 -4.21", "O 2.33 -0.91 3.46", "O -0.39 4.18 0.86", "O -2.68 1.43 3.13", "O -2.26 -3.21 -1.96", "Sc 3.60 -1.63 1.93", "O -2.68 -3.41 0.75", "O 2.71 1.80 3.06"]}, "warnings_in_any_run_including_those_set_aside": {"cutoff_below_recommended": "The cutoff of 420 eV is below the recommended 500 eV.", "changed_orbitals": "An atom's p, d or f electrons moved to other orbitals or atoms between two SCF runs.", "changed_spin": "The magnetic moment of an atom or the cell changed by 0.4 Bohr magnetons between two SCF runs.", "lost_moment": "An atom or the cell lost its initial magnetic moment.", "neb_electronic_states": "The barrier may be based on energies from two different electronic states.", "neb_end_point": "The first end point is at least 0.032 eV higher than another geometry on the same side of the energy maximum, so the barrier from this end point is underestimated."}, "run_times": ["a first look at one charge, with several r²SCAN relaxations side by side, in our DFT code (81 atoms): 679 s on 16 vCPUs (AMD EPYC).", "a stretch of the search, which is many r²SCAN relaxations and elastic bands, in our DFT code, 3 runs (81 atoms): 6,841 to 7,791 s each on 16 vCPUs (AMD EPYC).", "a stretch of the search, which is many r²SCAN relaxations and elastic bands, in our DFT code, 2 runs (81 to 321 atoms): 5,622 to 6,574 s each on 32 vCPUs (AMD EPYC).", "r²SCAN single point, in our DFT code, 2 runs (81 atoms): 17 to 21 s each on 16 vCPUs (AMD EPYC).", "r²SCAN single point, at the higher cutoff and on the finer mesh, in our DFT code, 3 runs (321 atoms): 326 to 446 s each on 16 vCPUs (AMD EPYC).", "relaxations in r²SCAN and then in HSE06, in our DFT code, 2 runs (81 atoms): 171 to 181 s each on 16 vCPUs (AMD EPYC).", "elastic bands in r²SCAN and then in HSE06, with their ends' relaxations, in our DFT code (81 atoms): 1,600 s on 16 vCPUs (AMD EPYC).", "HSE06 single point, in our DFT code (81 atoms): 138 s on 16 vCPUs (AMD EPYC)."]}